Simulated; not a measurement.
{"formula": "Ag2BeGeSe4", "space_group": "I-4", "property": "surface energy and band edges", "of": {"face": "(1 0 1)", "terminations": ["half a plane of Ag, with Se at 0.86 Å beneath it as cut", "half a plane of Ag, with Se at 0.57 Å beneath it as cut"]}, "method": {"name": "r²SCAN on a slab", "program": "dft"}, "notes": ["The cut leaves half of one plane on each side, and a face that ends in a whole plane can have very different values.", "The cut breaks 8.4 Ag–Se (2.65 to 2.66 Å) and 2.8 Be–Se (2.24 Å) bonds per nm², for the two new faces together.", "The slab's two sides differ, so its energy and stress are their means, and any pair of numbers is in the order of the terminations.", "The slab is bare and stoichiometric. A learned potential (PET-OMat) chose its cut.", "The remaining notes are on the crystal's structure and ground state.", "r²SCAN puts Cu's and Ag's filled d levels too high, so such a compound's gap is typically 0.6 to 1.1 eV too narrow, and can close."], "caution": "Some of these results are doubtful; see the notes after them.", "structure": {"cell": {"a": 5.937, "c": 10.444}, "sites": [["Ag", "2a", 0, 0, 0], ["Ag", "2c", 0, 0.5, 0.25], ["Be", "2b", 0, 0, 0.5], ["Ge", "2d", 0, 0.5, 0.75], ["Se", "8g", 0.2022, 0.2414, 0.6183]], "relaxed_in": "r²SCAN", "starting_structure": "a calculated one from the Alexandria database", "slab": {"atoms": 64, "thickness_A": 20.6, "surface_cell": {"a": 6.7, "b": 10.74, "gamma": 97.7}}}, "values": {"mean_surface_energy_J_per_m2": null, "ionisation_energy_eV": null, "electron_affinity_eV": null}, "ground_state": {"method": "r²SCAN", "program": "dft", "energy_above_hull_meV_per_atom": 8, "magnetic_order": "none"}, "notes_on_the_results": {"notes": ["As cut, the slab seems to have an electric field inside, from a polar cut or from charge that passes between its sides, and it wasn't relaxed. Another termination of this face needn't have one. Such a field tilts a slab's levels, and makes its energy depend on its thickness. So its figures are unreliable, and none is given as a value."], "on_the_method": {"known_error": "None applies, since it gives no value."}}, "run_times": {"this_property": ["The learned potential PET-OMat, first guess at the structure, which DFT may not use (8 atoms): 7 s on 4 vCPUs (Intel Xeon).", "The learned potential PET-OMat, screening and relaxations of candidate slabs, 4 runs (at most 128 atoms): from 69 s (1 face) to 5.2 min (14 faces) on 16 vCPUs, summing to 10 min.", "r²SCAN single point, 28 runs: from 16 s (32 atoms, 6 k-points, cell with vacuum) to 12 min (96 atoms, 30 k-points, cell with vacuum) on 16 vCPUs (AMD EPYC), summing to 79 min.", "r²SCAN single point, 11 runs: from 14 s (8 atoms, 64 k-points) to 1.8 min (32 atoms, 15 k-points, cell with vacuum) on 4 vCPUs, summing to 6.1 min.", "r²SCAN relaxation in a fixed cell, 5 runs (cell with vacuum): from 40 s (24 atoms, 9 k-points, 6 steps) to 3.5 min (48 atoms, 12 k-points, 7 steps) on 16 vCPUs, summing to 9.0 min.", "HSE06 single point with band energies (8 atoms, 75 k-points, bands at 3 k-points): 24 s on 16 vCPUs (AMD EPYC).", "r²SCAN single point with band energies, 2 runs (8 atoms, bands at 1 k-point): 10 s (75 k-points) and 10 s (4×4×4 k-mesh) on 4 vCPUs (AMD EPYC).", "r²SCAN single point with band energies (48 atoms, 15 k-points, bands at 22 k-points, cell with vacuum): 2.3 min on 16 vCPUs (AMD EPYC).", "HSE06 single point, 2 runs (cell with vacuum): 14 min (24 atoms, 9 k-points) and 20 min (32 atoms, 6 k-points) on 16 vCPUs (AMD EPYC).", "Together these used 36 vCPU-hours.", "These runs were for 8 cuts of its faces together."]}}